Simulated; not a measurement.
{"formula": "Cs3Ta2S11", "space_group": "P2_1/c", "property": "Bader charges", "method": {"name": "r²SCAN+rVV10, with Bader's analysis of the density", "program": "our DFT code", "known_error": "In our tests on over 100 crystals, our DFT code's and VASP's mean charges of an element differed by 0.01 e in the median, and by about 0.3 e at most, in perchlorates, where our DFT code's match a calculation with all the electrons."}, "notes": ["Sites are numbered by element in the order of the structure's list, and are given only where an element's atoms differ by 0.05 e or more.", "A Bader charge is not an oxidation state: in a salt it's usually smaller, and in an alloy it also counts how the atoms share the space.", "Our own script averages the atoms' charges, and gives any maximum of the density on a bond between two like atoms of a non-metal or metalloid to those atoms.", "The values leave out spin–orbit coupling.", "The remaining notes are on the crystal's structure and ground state.", "The gap in r²SCAN+rVV10 is typically 20 to 30% too narrow, by our tests."], "values": {"mean_charges_e": {"Cs": 0.84, "Ta": 2.09, "S": -0.61}, "charges_of_unlike_sites_e": {"S1": -0.58, "S2": -0.47, "S3": -0.54, "S4": -0.56, "S5": -0.97, "S6": -0.55, "S7": -0.95, "S8": -0.52, "S9": -0.53, "S10": -0.56, "S11": -0.48}, "mean_basin_volumes_Å3": {"Cs": 37.9, "Ta": 12.2, "S": 29.2}}, "structure": {"cell": {"a": 12.031, "b": 8.124, "c": 19.533, "beta": 103.65}, "sites": [["Cs", "4e", 0.0075, 0.1788, 0.3374], ["Cs", "4e", 0.229, 0.1846, 0.1212], ["Cs", "4e", 0.4598, 0.1505, 0.3562], ["Ta", "4e", 0.1952, 0.7264, 0.9953], ["Ta", "4e", 0.2892, 0.6369, 0.3437], ["S", "4e", 0.0019, 0.124, 0.5138], ["S", "4e", 0.0816, 0.5203, 0.4566], ["S", "4e", 0.1077, 0.7279, 0.8446], ["S", "4e", 0.2069, 0.613, 0.784], ["S", "4e", 0.2288, 0.0734, 0.7714], ["S", "4e", 0.2532, 0.0518, 0.4712], ["S", "4e", 0.2532, 0.7452, 0.6114], ["S", "4e", 0.2537, 0.5023, 0.4543], ["S", "4e", 0.3686, 0.6351, 0.9619], ["S", "4e", 0.4734, 0.7077, 0.3191], ["S", "4e", 0.4834, 0.5658, 0.4094]], "relaxed_in": "r²SCAN+rVV10", "starting_structure": "a measured one from the Crystallography Open Database"}, "ground_state": {"method": "r²SCAN+rVV10", "program": "our DFT code", "energy_above_hull_meV_per_atom": 0, "magnetic_order": "none"}, "run_times": {"this_property": ["Our DFT code, r²SCAN+rVV10 single point with Bader charges (64 atoms, 24 k-points): 2.4 min on 16 vCPUs (Intel Xeon)."]}}